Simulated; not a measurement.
{"formula": "LiFe6Ge6", "space_group": "P6/mmm", "property": "relaxed structure and formation energy", "method": {"name": "r²SCAN", "program": "dft", "known_error": "On magnetic metals in our tests, it missed measured formation enthalpies by 0.08 eV per atom and volumes by 2% on average. Its competing phases and elements may have used any of our builds. Put on one zero, their energies agreed within 0.13 meV per atom in nine of ten, but about one magnetic run in fifty ended in another state."}, "notes": ["A learned potential took the relaxation's first steps, and DFT finished it. No distortion of lower symmetry was looked for, except any that an order of spins or orbitals brings, so the crystal may be unstable against one.", "The hull is built from a list of measured and predicted phases of these elements, in the same method. Most of those were relaxed by a learned potential and then loosely by DFT, which in a few left the potential's cell as it was.", "In our tests the cohesive energies of 22 transition metals missed by 0.4 eV per atom on average, and a compound carries its elements' errors in proportion.", "The states at the Fermi level are averaged over about 0.1 eV.", "A label such as Li1 counts that element's sites, in the structure's order.", "The formation energy is relative to bcc Li, ferromagnetic bcc Fe and diamond Ge.", "r²SCAN puts the magnetic metals Cr, Fe and Co too low in energy beside many of their compounds, so one that has been made can seem unstable, most of all where that element is among its competing phases. In our tests, the formation energies of CoSb, Co₂P, Zr₂Co, HfCo₂, FeGe, FeSi and Cr₃Si lay about 0.1 to 0.2 eV per atom above measured ones, but those of Pt's alloys with Cr or Fe (CrPt₃, FePt, FePt₃ and Fe₃Pt) lay about as far below.", "r²SCAN can give a metal moments that are too large, or that the real one lacks, and can choose the wrong order."], "structure": {"cell": {"a": 8.71, "c": 8.076}, "sites": [["Li", "1a", 0, 0, 0], ["Li", "2d", "1/3", "2/3", 0.5], ["Fe", "6i", 0.5, 0, 0.2446], ["Fe", "12o", 0.1667, 0.3334, 0.2528], ["Ge", "2e", 0, 0, 0.3416], ["Ge", "4h", "1/3", "2/3", 0.1597], ["Ge", "6j", 0.3244, 0, 0], ["Ge", "6k", 0.3422, 0, 0.5]], "relaxed_in": "r²SCAN", "before_relaxation": {"source": "a measured one from the Crystallography Open Database", "space_group": "P6/mmm", "cell": {"a": 8.744, "c": 8.033}, "sites": [["Li", "1a", 0, 0, 0], ["Li", "2d", "1/3", "2/3", 0.5], ["Fe", "6i", 0.5, 0, 0.25], ["Fe", "12o", 0.1665, 0.333, 0.254], ["Ge", "2e", 0, 0, 0.3486], ["Ge", "4h", "1/3", "2/3", 0.1514], ["Ge", "6j", 0.333, 0, 0], ["Ge", "6k", 0.333, 0, 0.5]]}}, "values": {"formation_energy_eV_per_atom": -0.097, "energy_above_hull_meV_per_atom": 0, "cohesive_energy_eV_per_atom": 4.16, "band_gap_eV": 0.0, "states_at_fermi_level_per_eV_per_atom": 0.38, "unenhanced_sommerfeld_coefficient_mJ_per_K2_per_mol_of_atoms": 0.9, "density_g_per_cm3": 7.3, "volume_Å3_per_atom": 13.61, "magnetic_order": "antiferromagnetic", "kind_of_order_is_decided_in_this_method": true, "net_moment_μB_per_formula_unit": 0.0, "dimensions_of_bonding": 3, "is_polar": false, "nearest_neighbours_Å": {"Fe–Ge": 2.48, "Ge–Ge": 2.56, "Li–Ge": 2.75}, "neighbours": {"Li1": "8 Ge (2 at 2.76 and 6 at 2.83 Å)", "Li2": "8 Ge (2 at 2.75 and 6 at 2.87 Å) and 12 Fe (6 at 3.21 and 6 at 3.25 Å)", "Fe1": "6 Ge (2 at 2.48, 2 at 2.50 and 2 at 2.61 Å) and 4 Fe at 2.51 Å", "Fe2": "6 Ge (2 at 2.48, 2 at 2.49 and 2 at 2.62 Å), 4 Fe (2 at 2.51 and 2 at 2.52 Å) and 2 Li at 3.21 and 3.24 Å", "Ge1 and Ge2": "1 Ge at 2.56 to 2.58 Å, 6 Fe at 2.61 to 2.62 Å and 1 Li at 2.75 to 2.76 Å", "Ge3": "6 Fe (4 at 2.48 and 2 at 2.50 Å), 1 Li at 2.83 Å and 2 Ge at 2.83 Å", "Ge4": "6 Fe (2 at 2.48 and 4 at 2.49 Å), 1 Ge at 2.75 Å and 2 Li at 2.87 Å"}, "lowest_mixture_of_other_formulas": [{"formula": "LiFe6Ge5", "space_group": "R-3m", "share_of_atoms": 0.923, "formation_energy_eV_per_atom": -0.103, "structure_is_from": "the Materials Project"}, {"formula": "Ge", "share_of_atoms": 0.077}], "energy_above_that_mixture_meV_per_atom": -1}, "measured": ["Measured at an unlisted temperature: a = 8.744 Å and c = 8.033 Å (Welk and Schuster, Zeitschrift für anorganische und allgemeine Chemie 424, 193, 1976; COD 1536450). The relaxed volume is 0.2% smaller. In the measured cell, the relaxed fractional coordinates put every atom within 0.08 Å of its measured place. One Ge atom's nearest Ge in the measured crystal lies at 2.43 Å, and in the relaxed one those two lie 2.58 Å apart. Either the calculation or the measurement may be at fault, since published coordinates are often much less sure than the cell.", "Measured: density 7.21 g/cm³ (hexagonal, directly measured, not X-ray density).", "Measured: volume 13.64 Å³/atom (diffraction)."], "notes_on_the_results": {"notes": ["Another structure of this formula, in space group P6/mmm too, lies 5 meV per atom above the crystal, which counts as a tie, and has nearly the same volume.", "The relaxed crystal is itself among the listed phases, one from the Materials Project, and the Materials Project or the COD lists a sample in its space group."]}, "run_times": {"relaxation_and_ground_state": ["The learned potential PET-OMat, first guess at the structure, which DFT may not use (39 atoms): 15 s on 4 vCPUs (AMD EPYC).", "r²SCAN single point (39 atoms, 3×3×3 k-mesh, spin-polarised): 93 s on 4 vCPUs (Intel Xeon).", "r²SCAN single point, 83 runs: from 14 s (39 atoms, 5×5×5 k-mesh, light settings) to 8.9 min (39 atoms, 5×5×5 k-mesh, spin-polarised, light settings) on 16 vCPUs, summing to 3.5 h.", "r²SCAN relaxation, 5 runs (39 atoms, spin-polarised): from 72 s (6×6×6 k-mesh, 4 steps) to 10 min (5×5×5 k-mesh, 7 steps) on 16 vCPUs, summing to 24 min.", "r²SCAN single point, 3 runs (39 atoms, 5×5×5 k-mesh, spin-polarised, light settings): 4.0 to 5.0 min each on 16 vCPUs (Intel Xeon), summing to 14 min.", "r²SCAN single point with band energies (39 atoms, 6×6×6 k-mesh, bands at 58 k-points, spin-polarised): 85 s on 16 vCPUs (AMD EPYC).", "Together these used 67 vCPU-hours."]}}